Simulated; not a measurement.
{"formula": "FeRhNbO6", "space_group": "P4_2nm", "property": "orbital make-up of the electronic states", "method": {"name": "r²SCAN+U (U = 2.5 eV on Fe), with Löwdin's projections of the states", "program": "our DFT code", "known_error": "In our tests on eleven compounds of Cr to Ni, VASP's U, which acts on other orbitals than our DFT code's, gave the d states 1 to 9 points more of the valence edge, in one made the lowest empty state another band's, and moved the d states' centre up by up to 0.4 eV and the anion's p down by up to 0.6 in the five where those were compared, while another choice of orbitals often changes a share by 10 to 60% of itself."}, "notes": ["Our DFT code projects the states on free atoms' orbitals, made orthogonal by Löwdin's method, and our own script averages over energy, so counts and shares are approximate.", "A shell's centre is the mean energy of the middle 80% of its filled states, over all its element's atoms, and its marks are the means around their 10% and 90% points. Its count includes its share of the bonds, so a formally empty shell has one too.", "What a shell has below the lowest energy that is counted, as in the 2s bands of N, O and F, is left out, so its count can be short.", "Energies are from the valence-band top, and states are counted down to −12 eV. A shell may have gaps between its marks, so its centre is a mean and needn't be a level. Weight in a distant band can pull a mark far out, and the centre too.", "The U lowers the filled states of the shell that it acts on and raises the empty ones, so these figures depend on its size.", "The shares of the highest filled and the lowest empty state are means over any states that are degenerate with them. Those within 0.3 eV can differ, since a flatter band nearby can outweigh that state.", "The rest of the states lies in shells that aren't named, such as most elements' outer s, or in no orbital, as between the atoms. Most metals' empty p shells aren't projected on, so their neighbours' counts and shares take in part of that weight.", "The remaining notes are on the crystal's structure and ground state.", "r²SCAN+U can choose the wrong magnetic order, or give one to a crystal that really has none."], "caution": "The crystal's structure or ground state is in some doubt; see the notes after the results.", "values": {"filled_shells": {"Fe 3d": {"electrons_per_atom": 5.6, "centre_eV": -6.47, "lower_mark_eV": -7.7, "upper_mark_eV": -2.5}, "Rh 4d": {"electrons_per_atom": 6.9, "centre_eV": -3.37, "lower_mark_eV": -6.6, "upper_mark_eV": -0.5}, "Nb 4d": {"electrons_per_atom": 2.5, "centre_eV": -4.85, "lower_mark_eV": -6.9, "upper_mark_eV": -2.1}, "O 2p": {"electrons_per_atom": 4.9, "centre_eV": -3.75, "lower_mark_eV": -6.5, "upper_mark_eV": -1.3}}, "shares_within_0.3_eV_of_the_valence_band_top_percent": {"Rh 4d": 47, "O 2p": 43, "Fe 3d": 5, "Nb 4d": 3, "the rest": 2}, "shares_within_0.3_eV_of_the_conduction_band_bottom_percent": {"Rh 4d": 51, "O 2p": 42, "Nb 4d": 4, "Fe 3d": 2, "the rest": 1}, "shares_of_the_highest_filled_state_percent": {"O 2p": 49, "Rh 4d": 43, "Fe 3d": 4, "Nb 4d": 1, "the rest": 2}, "shares_of_the_lowest_empty_state_percent": {"Rh 4d": 52, "O 2p": 38, "Nb 4d": 5, "Fe 3d": 2, "the rest": 2}}, "structure": {"cell": {"a": 4.637, "c": 9.157}, "sites": [["Fe", "2a", 0, 0, 0], ["Rh", "2a", 0, 0, 0.3327], ["Nb", "2a", 0, 0, 0.6627], ["O", "4c", 0.1971, 0.1971, 0.1688], ["O", "4c", 0.1974, 0.1974, 0.502], ["O", "4c", 0.201, 0.201, 0.8291]], "relaxed_in": "r²SCAN+U (U = 2.5 eV on Fe)", "starting_structure": "a calculated one from the Alexandria database"}, "ground_state": {"method": "r²SCAN+U", "program": "our DFT code", "energy_above_hull_meV_per_atom": 88, "magnetic_order": "antiferromagnetic", "kind_of_order_is_decided_in_this_method": false}, "notes_on_the_results": {"notes": ["The remaining notes are on the crystal's structure and ground state.", "The magnetic order is undecided, since the lowest states are too close to rank with confidence.", "The electrons with a U may settle in several states, and this is the lowest that a search found in this cell.", "The crystal has moments on Rh, which has no U, and in our tests on such compounds so narrow a gap in r²SCAN+U was typically a seventh of HSE06's.", "The ground state leaves out spin–orbit coupling, which is strong on Rh, and can change or remove the moments, and with them the order and any gap."]}, "run_times": {"this_property": ["Our DFT code, r²SCAN+U single point with density of states (36 atoms, 6×6×6 k-mesh, 9×9×9 k-mesh for the density of states, spin-polarised): 3.4 min on 16 vCPUs (AMD EPYC)."]}}